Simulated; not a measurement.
{"material": "TaGe₂ on BP(001)", "family": "semiconductors under one contact", "design": {"semiconductor": "BP", "face": "(001)", "contact": "TaGe2"}, "name": "TaGe₂ on BP(001)", "semiconductor": "BP", "semiconductor_face": "(001)", "contact": "TaGe2", "contact_structure": "CrSi₂ type", "contact_space_group": "P6_222", "spin": "none, so any magnetic order is left out", "terminating_element": null, "segregated_element": null, "method": "Periodic cells of alternating semiconductor and contact, each with two interfaces and its own orientation of the contact, which takes the strain. The learned potential PET-MAD chose each cell's endings and arrangement. Our DFT code then relaxed all but the semiconductor's middle in r²SCAN (PAW, 480 eV). A barrier joins r²SCAN's Fermi level to the bulk's HSE06 band edges through the electrostatic potential in that middle, with spin–orbit coupling in the valence edge. It and the interface energy are means of the cell's two interfaces. The interface energy is against the bulk semiconductor and the strained contact, whose strain energy is the learned potential's, at the chemical potentials given, which are in the middle of any range that is left free, and against the pure element for any added atoms. That with no reservoir has each cell at the potentials that favour it least, of those that the two crystals allow. A relaxation has settled once its forces are under 0.12 eV/Å and the next step promises under 0.03 eV, or once they are under 0.35 eV/Å and two steps have gained under 0.03 eV.", "check_against_measurements": {"summary": "The calculated electron barriers were compared with 84 published values, for cleanly laid metals and a few silicides on 16 semiconductors, and their difference between two semiconductors under one contact was 0.42 eV off (root mean square), or 0.38 eV without two partly finished cases. Diamond, SiC, GaN and ZnO were then set aside, as their barriers had been 0.6 to 1.2 eV off in separate checks of changing the contact, and on the other eleven it was 0.30 eV off, against 0.58 eV for predicting none, with barriers that were 0.16 eV too low on average, and nearly 0.4 eV on ZnS, ZnTe and CdTe. The difference between two contacts on one III–V crystal was worse than predicting none, and so was that between two nitrides or other such compounds on Si or Ge. On Ge, counting a later comparison, six of the seven contacts that were calculated under 0.35 eV measure 0.49 to 0.60. The ordered alloys, InAs, GaSb, AlSb, AlP, BP, BAs, BeTe, CdSe, the polar faces of CdS, compound contacts on any of these but Si and Ge, hole barriers, interface energies and the effect of changing the face are unchecked.", "properties": {"electron barrier": {"bar": "missed, with an error in a change of 0.42 eV, against a bar of 0.40 and 1.50 for predicting no change, once two partly finished cases are counted", "least_change_taken_as_resolved": "0.45 eV"}}, "failed": {"a barrier's change between two contacts on one III–V crystal": "an error in a change of 0.22 eV, against a bar of 0.40 and 0.17 for predicting no change", "a barrier's change between two nitrides or other such compounds on Si or Ge": "an error in a change of 0.36 eV, against a bar of 0.40 and 0.26 for predicting no change"}}, "notes": ["with one cell, the barrier is that of the arrangement found, and another search could give a different one", "every interface is clean and at 0 K; the search lets the outer 3 to 4 Å of each crystal mix, which for a reactive metal can take up most or all of the contact, as that may be only 11 Å thick", "the search is short and can miss the lowest arrangement, and the barriers have no image lowering or band bending", "the k-mesh is shifted to leave out the zone's centre, so states at a band's very edge aren't sampled; a negative barrier means that the Fermi level lies in the band, and its size is rough", "VASP supplied the band edges' small steps from the k-mesh to the true extrema, and the spin–orbit shift"], "caution": "Some of these results are doubtful; see the notes after them.", "electron_barrier_eV": 1.28, "hole_barrier_eV": 0.67, "hse06_band_gap_eV": 1.95, "interface_energy_J_per_m2": 1.73, "interface_energy_with_no_reservoir_J_per_m2": 2.19, "values_are": "means over the cells", "cells_without_a_result": 0, "barrier_standard_error_eV": 0.14, "barrier_standard_error_is": "from the 0.14 eV by which such a contact's cells usually scatter", "chemical_potentials_against_the_elements_eV": {"B": -0.48, "P": -0.48, "Ta": -0.3, "Ge": -0.15}, "cells": [{"contact_face": "(10-10)", "contact_strains_percent": [-3.3, -5.0], "area_angstrom2": 61.6, "formula": "B60Ge36P66Ta20", "electron_barrier_eV": 1.28, "hole_barrier_eV": 0.67, "interface_energy_J_per_m2": 1.73, "k_mesh": [4, 4, 1], "largest_force_eV_per_angstrom": 0.111, "relaxation_settled": true, "thickest_mixed_layer_angstrom": 0.0, "contact_atoms": 56, "contact_atoms_over_3.6_angstrom_from_the_semiconductors": 40, "structure_from_the_learned_potential": {"lattice_angstrom": [[6.409, 0.0, 0.0], [0.0, 9.614, 0.0], [-0.174, 1.786, 39.514]], "species": ["Ge", "Ge", "Ta", "Ta", "Ta", "Ta", "Ge", "Ge", "Ge", "Ge", "Ge", "Ge", "Ta", "Ta", "P", "P", "P", "P", "P", "P", "B", "B", "B", "B", "B", "B", "P", "P", "P", "P", "P", "P", "B", "B", "B", "B", "B", "B", "P", "P", "P", "P", "P", "P", "B", "B", "B", "B", "B", "B", "P", "P", "P", "P", "P", "P", "B", "B", "B", "B", "B", "B", "P", "P", "P", "P", "P", "P", "B", "B", "B", "B", "B", "B", "P", "P", "P", "P", "P", "P", "B", "B", "B", "B", "B", "B", "P", "P", "P", "P", "P", "P", "B", "B", "B", "B", "B", "B", "P", "P", "P", "P", "P", "P", "B", "B", "B", "B", "B", "B", "P", "P", "P", "P", "P", "P", "B", "B", "B", "B", "B", "B", "P", "P", "P", "P", "P", "P", "B", "B", "B", "B", "B", "B", "P", "P", "P", "P", "P", "P", "Ta", "Ge", "Ta", "Ge", "Ge", "Ge", "Ge", "Ge", "Ta", "Ta", "Ta", "Ta", "Ge", "Ge", "Ge", "Ge", "Ge", "Ge", "Ta", "Ta", "Ge", "Ge", "Ge", "Ge", "Ge", "Ge", "Ta", "Ta", "Ta", "Ta", "Ge", "Ge", "Ge", "Ge", "Ge", "Ge", "Ta", "Ta", "Ge", "Ge", "Ge", "Ge"], "cartesian_positions_angstrom": [[6.396, 7.23, -17.199], [6.412, 2.388, -17.194], [4.254, 6.008, -16.457], [2.144, 3.609, -16.454], [4.272, 1.205, -16.42], [2.121, 8.413, -16.418], [6.408, 4.814, -15.626], [6.401, 9.622, -15.401], [2.307, 1.385, -14.716], [4.087, 8.216, -14.709], [4.056, 3.57, -14.645], [2.341, 6.029, -14.658], [0.007, 7.107, -14.471], [6.404, 2.524, -14.465], [6.412, 4.807, -12.737], [3.207, 4.808, -12.63], [0.009, 8.451, -12.369], [3.251, 8.494, -12.362], [3.164, 1.125, -12.362], [6.406, 1.173, -12.367], [1.582, 4.759, -11.514], [4.832, 4.856, -11.514], [1.614, 8.101, -11.294], [4.8, 1.517, -11.292], [4.827, 8.14, -11.252], [1.588, 1.477, -11.25], [1.615, 6.389, -10.322], [4.8, 3.229, -10.321], [4.823, 6.426, -10.298], [1.592, 3.19, -10.296], [4.804, 0.022, -10.038], [1.61, 9.594, -10.036], [3.202, 3.212, -9.142], [3.212, 6.406, -9.144], [0.013, 6.407, -9.14], [6.401, 3.207, -9.138], [6.411, 9.614, -8.954], [3.207, 9.615, -8.95], [6.411, 4.807, -7.989], [3.207, 4.808, -7.989], [6.411, 7.974, -7.92], [6.411, 1.64, -7.919], [3.207, 7.972, -7.919], [3.205, 1.643, -7.92], [4.809, 4.807, -6.836], [1.604, 4.809, -6.836], [4.809, 7.982, -6.79], [4.808, 1.628, -6.79], [1.604, 7.987, -6.79], [1.604, 1.634, -6.79], [1.604, 3.224, -5.667], [1.602, 6.394, -5.667], [1.603, 0.002, -5.678], [4.809, 3.22, -5.668], [4.807, 6.392, -5.667], [4.807, -0.001, -5.678], [3.205, 0.0, -4.538], [3.206, 3.213, -4.533], [3.205, 6.402, -4.533], [6.41, 0.0, -4.538], [6.41, 3.213, -4.533], [6.409, 6.402, -4.533], [3.205, 1.602, -3.399], [3.205, 4.807, -3.399], [3.205, 8.012, -3.399], [6.409, 1.602, -3.399], [6.409, 4.807, -3.399], [6.409, 8.012, -3.399], [4.807, 8.012, -2.266], [4.807, 1.602, -2.266], [4.807, 4.807, -2.266], [1.602, 8.012, -2.266], [1.602, 1.602, -2.266], [1.602, 4.807, -2.266], [4.807, 9.614, -1.133], [4.807, 3.205, -1.133], [4.807, 6.409, -1.133], [1.602, 9.614, -1.133], [1.602, 3.205, -1.133], [1.602, 6.409, -1.133], [0.0, 6.409, 0.0], [0.0, 0.0, 0.0], [0.0, 3.205, 0.0], [3.205, 6.409, 0.0], [3.205, 0.0, 0.0], [3.205, 3.205, 0.0], [0.0, 8.012, 1.133], [0.0, 1.602, 1.133], [0.0, 4.807, 1.133], [3.205, 8.012, 1.133], [3.205, 1.602, 1.133], [3.205, 4.807, 1.133], [1.602, 4.807, 2.266], [1.602, 8.012, 2.266], [1.602, 1.602, 2.266], [4.807, 4.807, 2.266], [4.807, 8.012, 2.266], [4.807, 1.602, 2.266], [1.602, 6.409, 3.399], [1.602, 0.0, 3.399], [1.602, 3.205, 3.399], [4.807, 6.409, 3.399], [4.807, 0.0, 3.399], [4.807, 3.205, 3.399], [3.2, 3.203, 4.537], [3.214, 6.406, 4.534], [3.214, 0.005, 4.537], [0.003, 3.204, 4.532], [-0.009, 6.405, 4.531], [-0.009, 0.003, 4.534], [3.209, 4.803, 5.672], [3.218, 8.01, 5.661], [3.209, 1.607, 5.685], [-0.005, 4.802, 5.67], [-0.016, 8.008, 5.657], [-0.007, 1.608, 5.673], [1.598, 8.011, 6.74], [1.601, 4.837, 6.795], [1.591, 1.584, 6.808], [4.808, 4.765, 6.816], [4.815, 1.636, 6.832], [4.808, 8.005, 6.832], [1.611, 3.223, 7.887], [1.584, 9.536, 7.919], [1.597, 6.482, 7.919], [4.796, 6.337, 7.936], [4.802, 0.048, 7.944], [4.823, 3.211, 8.065], [3.185, 9.595, 9.047], [6.401, 6.415, 9.046], [3.192, 6.416, 9.066], [6.4, 9.584, 9.095], [3.139, 3.218, 9.118], [0.103, 3.225, 9.14], [2.758, 1.56, 10.143], [3.577, 8.01, 10.161], [0.458, 1.558, 10.169], [5.889, 7.973, 10.186], [2.791, 4.848, 10.205], [0.492, 4.889, 10.234], [6.354, 6.528, 12.252], [3.676, 1.064, 12.368], [6.146, 1.8, 12.527], [3.982, 5.464, 12.55], [2.208, 7.761, 12.564], [1.949, 3.035, 12.815], [6.211, 8.978, 13.242], [6.207, 4.218, 13.525], [2.013, 5.409, 14.35], [1.937, 0.617, 14.326], [4.054, 2.999, 14.369], [4.098, 7.785, 14.373], [6.259, 6.62, 15.042], [6.2, 1.766, 15.201], [1.918, 2.991, 15.766], [1.917, 7.836, 15.68], [4.147, 5.414, 15.728], [4.094, 0.55, 15.688], [6.222, 4.195, 16.564], [6.223, 8.999, 16.573], [4.064, 2.972, 17.235], [4.057, 7.778, 17.218], [1.983, 5.418, 17.217], [1.985, 0.603, 17.228], [6.232, 6.599, 17.947], [6.225, 1.788, 17.974], [4.074, 5.392, 18.718], [4.066, 0.587, 18.727], [1.976, 7.799, 18.729], [1.976, 2.985, 18.736], [6.233, 4.194, 19.479], [6.221, 9.0, 19.477], [1.98, 5.375, 20.206], [1.968, 0.567, 20.214], [4.07, 7.814, 20.208], [4.077, 3.01, 20.215], [6.228, 6.596, 20.87], [6.225, 1.788, 20.908], [4.127, 5.391, 21.704], [4.101, 0.598, 21.715], [1.925, 7.797, 21.703], [1.946, 2.974, 21.715]]}, "structure_relaxed_in_r2scan": {"lattice_angstrom": [[6.409, 0.0, 0.0], [0.0, 9.614, 0.0], [-0.128, 1.785, 39.613]], "species": ["Ge", "Ge", "Ta", "Ta", "Ta", "Ta", "Ge", "Ge", "Ge", "Ge", "Ge", "Ge", "Ta", "Ta", "P", "P", "P", "P", "P", "P", "B", "B", "B", "B", "B", "B", "P", "P", "P", "P", "P", "P", "B", "B", "B", "B", "B", "B", "P", "P", "P", "P", "P", "P", "B", "B", "B", "B", "B", "B", "P", "P", "P", "P", "P", "P", "B", "B", "B", "B", "B", "B", "P", "P", "P", "P", "P", "P", "B", "B", "B", "B", "B", "B", "P", "P", "P", "P", "P", "P", "B", "B", "B", "B", "B", "B", "P", "P", "P", "P", "P", "P", "B", "B", "B", "B", "B", "B", "P", "P", "P", "P", "P", "P", "B", "B", "B", "B", "B", "B", "P", "P", "P", "P", "P", "P", "B", "B", "B", "B", "B", "B", "P", "P", "P", "P", "P", "P", "B", "B", "B", "B", "B", "B", "P", "P", "P", "P", "P", "P", "Ta", "Ge", "Ta", "Ge", "Ge", "Ge", "Ge", "Ge", "Ta", "Ta", "Ta", "Ta", "Ge", "Ge", "Ge", "Ge", "Ge", "Ge", "Ta", "Ta", "Ge", "Ge", "Ge", "Ge", "Ge", "Ge", "Ta", "Ta", "Ta", "Ta", "Ge", "Ge", "Ge", "Ge", "Ge", "Ge", "Ta", "Ta", "Ge", "Ge", "Ge", "Ge"], "cartesian_positions_angstrom": [[6.409, 7.243, -17.254], [6.408, 2.375, -17.255], [4.263, 5.995, -16.483], [2.145, 3.627, -16.484], [4.262, 1.186, -16.44], [2.146, 8.432, -16.45], [6.408, 4.81, -15.647], [6.406, 9.616, -15.406], [2.304, 1.44, -14.724], [4.104, 8.182, -14.728], [4.031, 3.553, -14.652], [2.378, 6.062, -14.65], [0.047, 7.124, -14.509], [6.362, 2.493, -14.51], [6.409, 4.807, -12.727], [3.205, 4.807, -12.606], [0.008, 8.426, -12.372], [3.259, 8.486, -12.364], [3.15, 1.128, -12.362], [6.402, 1.188, -12.372], [1.577, 4.76, -11.506], [4.833, 4.853, -11.506], [1.619, 8.098, -11.306], [4.79, 1.515, -11.307], [4.831, 8.132, -11.259], [1.579, 1.482, -11.258], [1.614, 6.398, -10.317], [4.796, 3.216, -10.317], [4.817, 6.426, -10.291], [1.592, 3.188, -10.291], [4.803, 0.018, -10.051], [1.606, 9.596, -10.051], [3.2, 3.207, -9.139], [3.21, 6.406, -9.138], [0.011, 6.412, -9.139], [6.398, 3.202, -9.138], [6.409, 9.613, -8.964], [3.205, 9.614, -8.961], [6.41, 4.807, -7.992], [3.205, 4.806, -7.99], [6.409, 7.978, -7.921], [6.41, 1.635, -7.922], [3.206, 7.977, -7.922], [3.204, 1.637, -7.922], [4.807, 4.807, -6.837], [1.602, 4.807, -6.837], [4.807, 7.983, -6.79], [4.807, 1.624, -6.792], [1.603, 7.99, -6.792], [1.602, 1.63, -6.791], [1.603, 3.221, -5.669], [1.601, 6.395, -5.671], [1.603, 0.002, -5.676], [4.808, 3.219, -5.67], [4.807, 6.392, -5.668], [4.806, -0.002, -5.676], [3.205, -0.0, -4.536], [3.205, 3.213, -4.534], [3.204, 6.401, -4.534], [6.409, 0.0, -4.537], [6.409, 3.213, -4.533], [6.409, 6.401, -4.533], [3.205, 1.602, -3.399], [3.205, 4.807, -3.399], [3.205, 8.012, -3.399], [6.409, 1.602, -3.399], [6.409, 4.807, -3.399], [6.409, 8.012, -3.399], [4.807, 8.012, -2.266], [4.807, 1.602, -2.266], [4.807, 4.807, -2.266], [1.602, 8.012, -2.266], [1.602, 1.602, -2.266], [1.602, 4.807, -2.266], [4.807, 9.614, -1.133], [4.807, 3.205, -1.133], [4.807, 6.409, -1.133], [1.602, 9.614, -1.133], [1.602, 3.205, -1.133], [1.602, 6.409, -1.133], [0.0, 6.409, 0.0], [0.0, 0.0, 0.0], [0.0, 3.205, 0.0], [3.205, 6.409, 0.0], [3.205, 0.0, 0.0], [3.205, 3.205, 0.0], [0.0, 8.012, 1.133], [0.0, 1.602, 1.133], [0.0, 4.807, 1.133], [3.205, 8.012, 1.133], [3.205, 1.602, 1.133], [3.205, 4.807, 1.133], [1.602, 4.807, 2.266], [1.602, 8.012, 2.266], [1.602, 1.602, 2.266], [4.807, 4.807, 2.266], [4.807, 8.012, 2.266], [4.807, 1.602, 2.266], [1.602, 6.409, 3.399], [1.602, 0.0, 3.399], [1.602, 3.205, 3.399], [4.807, 6.409, 3.399], [4.807, 0.0, 3.399], [4.807, 3.205, 3.399], [3.196, 3.203, 4.538], [3.213, 6.407, 4.533], [3.213, 0.005, 4.539], [0.002, 3.205, 4.534], [-0.012, 6.406, 4.532], [-0.012, 0.002, 4.534], [3.2, 4.803, 5.669], [3.215, 8.013, 5.66], [3.199, 1.608, 5.688], [-0.012, 4.803, 5.668], [-0.02, 8.01, 5.658], [-0.012, 1.607, 5.673], [1.597, 8.014, 6.739], [1.591, 4.841, 6.793], [1.578, 1.586, 6.813], [4.796, 4.769, 6.811], [4.807, 1.633, 6.835], [4.802, 8.004, 6.831], [1.591, 3.23, 7.887], [1.576, 9.538, 7.92], [1.589, 6.484, 7.91], [4.789, 6.341, 7.927], [4.797, 0.04, 7.946], [4.807, 3.214, 8.047], [3.176, 9.6, 9.05], [6.393, 6.418, 9.035], [3.182, 6.413, 9.061], [6.39, 9.576, 9.102], [3.12, 3.221, 9.101], [0.08, 3.246, 9.14], [2.757, 1.568, 10.133], [3.564, 8.015, 10.164], [0.444, 1.568, 10.142], [5.896, 7.957, 10.197], [2.774, 4.84, 10.199], [0.47, 4.919, 10.237], [6.363, 6.56, 12.347], [3.758, 1.047, 12.364], [6.213, 1.837, 12.538], [4.001, 5.497, 12.549], [2.31, 7.704, 12.5], [2.02, 2.996, 12.838], [6.227, 9.017, 13.338], [6.262, 4.232, 13.63], [2.06, 5.389, 14.411], [1.987, 0.592, 14.35], [4.106, 3.031, 14.418], [4.154, 7.771, 14.391], [6.311, 6.628, 15.133], [6.258, 1.762, 15.241], [1.985, 2.94, 15.842], [1.991, 7.8, 15.754], [4.192, 5.436, 15.808], [4.155, 0.562, 15.702], [6.284, 4.192, 16.617], [6.282, 9.002, 16.632], [4.123, 2.937, 17.269], [4.117, 7.763, 17.252], [2.044, 5.439, 17.249], [2.053, 0.615, 17.251], [6.285, 6.592, 17.993], [6.285, 1.778, 17.999], [4.135, 5.393, 18.772], [4.134, 0.578, 18.774], [2.022, 7.798, 18.764], [2.02, 2.987, 18.781], [6.284, 4.192, 19.544], [6.281, 8.992, 19.549], [2.039, 5.353, 20.278], [2.033, 0.547, 20.272], [4.11, 7.835, 20.283], [4.122, 3.029, 20.274], [6.282, 6.594, 20.908], [6.283, 1.785, 20.922], [4.17, 5.361, 21.746], [4.155, 0.573, 21.746], [1.98, 7.827, 21.75], [1.998, 3.002, 21.75]]}}], "notes_on_the_results": {"notes": ["in cell 1 the two interfaces together are rich in the semiconductor's anions, as the search could choose among a face's endings and add atoms; a real contact with fewer to draw on could have another barrier", "the search could add or remove atoms at the chemical potentials given, as if from a reservoir, and the interface energy includes what that gained; had the two crystals been their only source, with pure elements left over, the same cells would give 2.19 J/m², or less if those elements reacted in turn"]}, "run_times": ["structure search with the learned potential PET-MAD (182 atoms): 1,084 s on 16 vCPUs (AMD EPYC).", "r²SCAN relaxation in our DFT code (182 atoms): 185 s on 16 vCPUs (AMD EPYC).", "r²SCAN single point in our DFT code (182 atoms): 1,073 s on 16 vCPUs (Intel Xeon)."]}